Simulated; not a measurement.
{"formula": "RbEr(SO4)2", "space_group": "P-3", "property": "band gap", "method": {"name": "HSE06, without phonons or spin–orbit coupling", "program": "our DFT code"}, "notes": ["HSE06's band edges were sought on its k-mesh, at points where the ground state's bands lie at or near their edges, and where its own levels pointed to a narrower gap. So a place that symmetry doesn't fix is usually taken from those bands, and is only rough.", "Real 4f levels can lie within the gap, and absorb light below it.", "Coordinates of k are in the reciprocal axes of the conventional cell.", "The remaining notes are on the crystal's structure and ground state.", "Er is calculated as trivalent, with its 4f electrons held in the core, so their moment and levels are left out. Its PAW file is pslibrary's, regenerated with an added f projector that was set by agreement with VASP."], "caution": "The crystal's structure or ground state is in some doubt; see the notes after the results.", "values": {"band_gap_eV": 7.67, "gap_type": "indirect, but nearly direct", "valence_top_at": "near k = (0.13, −0.06, 0.28)", "conduction_bottom_at": "Γ", "least_direct_gap_eV": 7.68, "least_direct_gap_at": "Γ"}, "structure": {"cell": {"a": 5.219, "c": 8.282}, "sites": [["Rb", "1a", 0, 0, 0], ["Er", "1b", 0, 0, 0.5], ["S", "2d", "1/3", "2/3", 0.2731], ["O", "2d", "1/3", "2/3", 0.0984], ["O", "6g", 0.1047, 0.374, 0.3369]], "relaxed_in": "r²SCAN", "starting_structure": "a calculated one from the Alexandria database"}, "ground_state": {"method": "r²SCAN", "program": "our DFT code", "energy_above_hull_meV_per_atom": 16, "band_gap_eV": 6.54, "magnetic_order_without_4f_moments": "none"}, "notes_on_the_results": {"notes": ["At their nearest, the two edges' k-points lie 0.26 Å⁻¹ apart.", "The remaining notes are on the crystal's structure and ground state.", "The crystal lies 16 meV per atom above another structure of this formula, one built by analogy with a form of RbLuS₂O₈, in space group P2/c."], "on_the_method": {"known_error": "In our tests on 19 crystals other than halides to which it gave over 6 eV, HSE06 missed the measured gap, mostly an edge of absorption, by 0.65 eV on average, and was usually too narrow."}}, "run_times": {"this_property": ["Our DFT code, HSE06 single point with band energies (12 atoms, 24 k-points, bands at 1 k-point): 23 s on 16 vCPUs (Intel Xeon)."]}}